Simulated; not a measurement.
{"formula": "Ru4Ga3Al", "space_group": "Pmmm", "property": "electric field gradients and quadrupole couplings", "method": {"name": "r²SCAN", "program": "dft", "known_error": "In our tests on 74 crystals, 83 quadrupole couplings of various elements lay typically 10% from the measured ones, and within 25% four times in five, though small ones can be far off."}, "notes": ["The gradients are for atoms at rest. Vzz is the tensor's principal value of largest size. A coupling is the size of eQVzz/h, for the isotope's tabulated quadrupole moment Q (Stone, IAEA, INDC(NDS)-0833, 2021). A site's number counts its element's sites in the structure's order."], "caution": "Some of these results are doubtful; see the notes after them.", "structure": {"cell": {"a": 2.995, "b": 4.232, "c": 8.468}, "sites": [["Ru", "1a", 0, 0, 0], ["Ru", "1c", 0, 0, 0.5], ["Ru", "2r", 0, 0.5, 0.2495], ["Ga", "1f", 0.5, 0.5, 0], ["Ga", "2s", 0.5, 0, 0.2525], ["Al", "1h", 0.5, 0.5, 0.5]], "relaxed_in": "r²SCAN", "starting_structure": "a calculated one from the Alexandria database"}, "values": {"sites": {"Ru1": {"Vzz_1e21_V_per_m2": -0.44, "asymmetry": 0.99, "isotope": "101Ru", "quadrupole_coupling_size_MHz": 4.86, "highest_NQR_line_MHz": 1.29}, "Ru2": {"Vzz_1e21_V_per_m2": -0.96, "asymmetry": 0.84, "isotope": "101Ru", "quadrupole_coupling_size_MHz": 10.7, "highest_NQR_line_MHz": 2.9}, "Ru3": {"Vzz_1e21_V_per_m2": -0.82, "asymmetry": 0.76, "isotope": "101Ru", "quadrupole_coupling_size_MHz": 9.07, "highest_NQR_line_MHz": 2.49}, "Ga1": {"Vzz_1e21_V_per_m2": 0.22, "asymmetry": 0.1, "isotope": "69Ga", "quadrupole_coupling_size_MHz": 0.926, "highest_NQR_line_MHz": 0.464}, "Ga2": {"Vzz_1e21_V_per_m2": 0.49, "asymmetry": 0.09, "isotope": "69Ga", "quadrupole_coupling_size_MHz": 2.01, "highest_NQR_line_MHz": 1.0}, "Al": {"Vzz_1e21_V_per_m2": -0.32, "asymmetry": 0.31, "Vzz_axis": "along a", "isotope": "27Al", "quadrupole_coupling_size_MHz": 1.13, "highest_NQR_line_MHz": 0.334}}}, "ground_state": {"method": "r²SCAN", "program": "dft", "energy_above_hull_meV_per_atom": 2, "magnetic_order": "none"}, "notes_on_the_results": {"notes": ["By Löwdin's projections, Al's p orbital along the axis of Vzz holds 0.70 electrons, and the two across it 0.68 each on average. These counts move charge from anions to cations, so they compare only between sites with like neighbours, and to about 0.03 electron. In our tests an imbalance of under 0.2 electron followed the gradient poorly.", "At Ru1, Ru2, Ru3, Ga1 and Ga2, a coarser mesh of k-points may change the gradient by up to a quarter, or by 0.04 × 10²¹ V/m² where it is small.", "Where the asymmetry is near 1, Vzz's sign and axis say little."]}, "run_times": {"this_property": ["r²SCAN single point with electric field gradients, 2 runs (8 atoms): 13 s (1,728 k-points) and 24 s (3,528 k-points) on 16 vCPUs (AMD EPYC).", "r²SCAN single point (8 atoms, 840 k-points): 30 s on 4 vCPUs (AMD EPYC).", "Together these used 12 vCPU-minutes."]}}